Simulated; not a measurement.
{"formula": "Nd2CoMnO6", "space_group": "P2_1/c", "property": "band gap", "method": {"name": "HSE06, without phonons or spin–orbit coupling", "program": "our DFT code", "known_error": "In our tests on 44 magnetic insulators of 3d metals, HSE06 missed the measured gap, mostly an edge of absorption, by 0.7 eV on average, and was usually too wide."}, "notes": ["The least direct gap is taken within one spin.", "Real 4f levels can lie within the gap, and absorb light below it.", "Coordinates of k are in the reciprocal axes of the conventional cell.", "The remaining notes are on the crystal's structure and ground state.", "Nd is calculated as trivalent, with its 4f electrons held in the core, so their moment and levels are left out. Its PAW file is pslibrary's, regenerated with an added f projector that was set by agreement with VASP.", "r²SCAN+U can choose the wrong magnetic order, or give one to a crystal that really has none."], "values": {"band_gap_eV": 2.47, "gap_type": "between opposite spins", "valence_top_at": "Γ", "conduction_bottom_at": "zone-boundary point k = (0.5, 0.5, −0.5)", "least_direct_gap_eV": 3.0, "least_direct_gap_at": "zone-boundary point k = (0, 0.5, 0.5)", "sizes_of_the_largest_moments_within_atomic_spheres_μB": {"Mn": 2.75, "Co": 2.56}}, "structure": {"cell": {"a": 5.423, "b": 5.555, "c": 9.41, "beta": 125.07}, "sites": [["Nd", "4e", 0.2616, 0.0514, 0.7498], ["Co", "2a", 0, 0, 0], ["Mn", "2d", 0.5, 0, 0.5], ["O", "4e", 0.1773, 0.0195, 0.2594], ["O", "4e", 0.2617, 0.7007, 0.0423], ["O", "4e", 0.3471, 0.2198, 0.0451]], "relaxed_in": "r²SCAN+U (U = 2.3 eV on Co and 1.7 eV on Mn)", "starting_structure": "a calculated one from the Materials Project"}, "ground_state": {"method": "r²SCAN+U", "program": "our DFT code", "energy_above_hull_meV_per_atom": 0, "band_gap_eV": 1.7, "magnetic_order_without_4f_moments": "ferromagnetic"}, "notes_on_the_results": {"notes": ["The valence top is in the minority spin, and the conduction bottom in the other."]}, "run_times": {"this_property": ["Our DFT code, HSE06 single point with band energies (20 atoms, 36 k-points, bands at 9 k-points, spin-polarised): 14 min on 16 vCPUs (AMD EPYC)."]}}